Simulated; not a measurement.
{"series": "A metal's adatom takes a ligand from the terrace and desorbs (the metal and its face: Ru on Ru(10-10); the element that it takes: O; its other ligands, which are O atoms: 0; the atoms of that element on the cell's terrace: 1)", "what_changes": "the atoms of that element that it already has", "about": "These values are gathered from the members' own records, and the series may have further members that aren't given here. A pair of members is compared in the methods that have both. The methods disagree on it if two put it in opposite orders, each by more than any stated margin, and it's otherwise too close to tell if one is within that margin. Signs are counted likewise. A percentage is null where the mean size is within the margin. Agreement between methods doesn't show that they're right.", "quantities": [{"quantity": "the barrier to the ligand's uptake, from the lowest earlier minimum, in eV", "methods_and_checks": ["Plane-wave PAW DFT on slabs in the DFT code, with no zero-point terms. A learned potential proposed the structures, r²SCAN+rVV10 converged them, and any other method is a single point on those. This sort of step hasn't been checked against measurements. In a related check of 14 measured bonds of H, O, Cl and I atoms to metals, r²SCAN+rVV10 overbound by a mean 12% (28% in the four with a halogen), where RPBE erred by 5%. The methods' agreement is therefore also counted without them. Each member's path starts from just one arrangement. So a difference of several tenths of an eV, or as much as a barrier itself, may only reflect the side from which the ligand comes, or a missed path."], "members": [{"member": "0", "note": "Its own record lists a doubt. Its saddle is very loose, or another motion's. The barrier's saddle is that of the approach across the terrace, with the new bond's atoms still 4.2 Å apart. The new bond forms over another saddle than the barrier's, which r²SCAN+rVV10 puts at +0.44 eV from the surface before the step.", "r²SCAN+rVV10": 0.49, "rev-vdW-DF2": 0.55, "RPBE": 0.48}, {"member": "1", "note": "Its own record lists a doubt. The barrier's saddle is that of the approach across the terrace, with the new bond's atoms still 3.1 Å apart. The barrier counts from before a move of 2.3 Å to the path's start, whose own saddle wasn't located. ", "r²SCAN+rVV10": 0.47, "rev-vdW-DF2": 0.49, "RPBE": 0.42}, {"member": "2", "note": "Its own record lists a doubt. The barrier's saddle is that of the approach across the terrace, with the new bond's atoms still 3.0 Å apart. The barrier counts from before a move of 3.3 Å to the path's start, whose own saddle wasn't located. ", "r²SCAN+rVV10": 0.71, "rev-vdW-DF2": 0.65, "RPBE": 0.57}, {"member": "3", "note": "Its own record lists a doubt. The barrier's saddle is that of the approach across the terrace, with the new bond's atoms still 3.1 Å apart. The barrier counts from before a move of 5.7 Å to the path's start, whose own saddle wasn't located. ", "r²SCAN+rVV10": 0.68, "rev-vdW-DF2": 0.66, "RPBE": 0.6}], "agreement": {"margin": 0.03, "rev-vdW-DF2 against r²SCAN+rVV10": {"on_each_member's_sign": {"agree": 4, "disagree": 0}, "on_each_pair's_order": {"agree": 4, "disagree": 0, "too_close_to_tell": 2}, "mean_difference": 0.0, "mean_absolute_difference_as_percent_of_the_mean_size": 6.8, "mean_absolute_difference_in_changes_between_members_as_percent_of_their_mean_size": 44.0}, "RPBE against r²SCAN+rVV10": {"on_each_member's_sign": {"agree": 4, "disagree": 0}, "on_each_pair's_order": {"agree": 4, "disagree": 0, "too_close_to_tell": 2}, "mean_difference": -0.07, "mean_absolute_difference_as_percent_of_the_mean_size": 11.9, "mean_absolute_difference_in_changes_between_members_as_percent_of_their_mean_size": 46.2}}}, {"quantity": "the reaction energy of the ligand's uptake, to the lowest adsorbed product found, in eV", "methods_and_checks": ["Plane-wave PAW DFT on slabs in the DFT code, with no zero-point terms. A learned potential proposed the structures, r²SCAN+rVV10 converged them, and any other method is a single point on those. This sort of step hasn't been checked against measurements. In a related check of 14 measured bonds of H, O, Cl and I atoms to metals, r²SCAN+rVV10 overbound by a mean 12% (28% in the four with a halogen), where RPBE erred by 5%. The methods' agreement is therefore also counted without them."], "members": [{"member": "0", "note": "Its own record lists a doubt.", "r²SCAN+rVV10": 0.04, "rev-vdW-DF2": -0.01, "RPBE": -0.04}, {"member": "1", "note": "Its own record lists a doubt.", "r²SCAN+rVV10": -0.45, "rev-vdW-DF2": -0.45, "RPBE": -0.5}, {"member": "2", "note": "Its own record lists a doubt.", "r²SCAN+rVV10": 0.64, "rev-vdW-DF2": 0.58, "RPBE": 0.57}, {"member": "3", "note": "Its own record lists a doubt.", "r²SCAN+rVV10": 0.08, "rev-vdW-DF2": 0.12, "RPBE": 0.11}], "agreement": {"margin": 0.03, "rev-vdW-DF2 against r²SCAN+rVV10": {"on_each_member's_sign": {"agree": 3, "disagree": 0, "too_close_to_tell": 1}, "on_each_pair's_order": {"agree": 6, "disagree": 0}, "mean_difference": -0.0175, "mean_absolute_difference_as_percent_of_the_mean_size": 12.4, "mean_absolute_difference_in_changes_between_members_as_percent_of_their_mean_size": 10.6}, "RPBE against r²SCAN+rVV10": {"on_each_member's_sign": {"agree": 3, "disagree": 1}, "on_each_pair's_order": {"agree": 6, "disagree": 0}, "mean_difference": -0.0425, "mean_absolute_difference_as_percent_of_the_mean_size": 19.0, "mean_absolute_difference_in_changes_between_members_as_percent_of_their_mean_size": 10.6}}}, {"quantity": "the desorption energy of the lowest adsorbed product found, in eV", "methods_and_checks": ["Plane-wave PAW DFT on slabs in the DFT code, with no zero-point terms. A learned potential proposed the structures, r²SCAN+rVV10 converged them, and any other method is a single point on those. This sort of step hasn't been checked against measurements. In a related check of 14 measured bonds of H, O, Cl and I atoms to metals, r²SCAN+rVV10 overbound by a mean 12% (28% in the four with a halogen), where RPBE erred by 5%. The methods' agreement is therefore also counted without them."], "members": [{"member": "0", "note": "Its own record lists a doubt.", "r²SCAN+rVV10": 6.14, "rev-vdW-DF2": 6.51, "RPBE": 5.22}, {"member": "1", "note": "Its own record lists a doubt.", "r²SCAN+rVV10": 6.94, "rev-vdW-DF2": 6.59, "RPBE": 5.17}, {"member": "2", "note": "Its own record lists a doubt.", "r²SCAN+rVV10": 6.93, "rev-vdW-DF2": 6.46, "RPBE": 4.84}, {"member": "3", "note": "Its own record lists a doubt.", "r²SCAN+rVV10": 7.76, "rev-vdW-DF2": 7.13, "RPBE": 5.18}], "agreement": {"margin": 0.03, "rev-vdW-DF2 against r²SCAN+rVV10": {"on_each_member's_sign": {"agree": 4, "disagree": 0}, "on_each_pair's_order": {"agree": 4, "disagree": 1, "too_close_to_tell": 1}, "mean_difference": -0.27, "mean_absolute_difference_as_percent_of_the_mean_size": 6.6, "mean_absolute_difference_in_changes_between_members_as_percent_of_their_mean_size": 64.1}, "RPBE against r²SCAN+rVV10": {"on_each_member's_sign": {"agree": 4, "disagree": 0}, "on_each_pair's_order": {"agree": 1, "disagree": 3, "too_close_to_tell": 2}, "mean_difference": -1.84, "mean_absolute_difference_as_percent_of_the_mean_size": 26.5, "mean_absolute_difference_in_changes_between_members_as_percent_of_their_mean_size": 108.8}}}, {"quantity": "the reaction energy, to the product in the gas, in eV", "methods_and_checks": ["Plane-wave PAW DFT on slabs in the DFT code, with no zero-point terms. A learned potential proposed the structures, r²SCAN+rVV10 converged them, and any other method is a single point on those. This sort of step hasn't been checked against measurements. In a related check of 14 measured bonds of H, O, Cl and I atoms to metals, r²SCAN+rVV10 overbound by a mean 12% (28% in the four with a halogen), where RPBE erred by 5%. The methods' agreement is therefore also counted without them."], "members": [{"member": "0", "note": "Its own record lists a doubt.", "r²SCAN+rVV10": 6.18, "rev-vdW-DF2": 6.5, "RPBE": 5.18}, {"member": "1", "note": "Its own record lists a doubt.", "r²SCAN+rVV10": 6.49, "rev-vdW-DF2": 6.14, "RPBE": 4.67}, {"member": "2", "note": "Its own record lists a doubt.", "r²SCAN+rVV10": 7.58, "rev-vdW-DF2": 7.04, "RPBE": 5.4}, {"member": "3", "note": "Its own record lists a doubt.", "r²SCAN+rVV10": 7.84, "rev-vdW-DF2": 7.25, "RPBE": 5.29}], "agreement": {"margin": 0.03, "rev-vdW-DF2 against r²SCAN+rVV10": {"on_each_member's_sign": {"agree": 4, "disagree": 0}, "on_each_pair's_order": {"agree": 5, "disagree": 1}, "mean_difference": -0.29, "mean_absolute_difference_as_percent_of_the_mean_size": 6.4, "mean_absolute_difference_in_changes_between_members_as_percent_of_their_mean_size": 48.1}, "RPBE against r²SCAN+rVV10": {"on_each_member's_sign": {"agree": 4, "disagree": 0}, "on_each_pair's_order": {"agree": 4, "disagree": 2}, "mean_difference": -1.89, "mean_absolute_difference_as_percent_of_the_mean_size": 26.9, "mean_absolute_difference_in_changes_between_members_as_percent_of_their_mean_size": 82.5}}}]}